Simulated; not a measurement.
{"formula": "NaFeP2O7", "space_group": "P2_1/c", "property": "refractive index and optical absorption", "method": {"name": "r²SCAN+U by independent particles, moved to HSE06's gap, without excitons, local fields, phonons or spin–orbit coupling", "program": "dft", "known_error": "We have no test on magnets, and in our tests on 54 other crystals with direct gaps over 1.2 eV, it missed the refractive index measured below the gap by 3% on average."}, "notes": ["In a magnet one shift for all transitions is crude, and those within an ion's own shell, which colour many such crystals, are missing.", "The onsets share the error of HSE06's gap. In our tests on 44 magnetic insulators of 3d metals, HSE06 missed the measured gap, mostly an edge of absorption, by 0.7 eV on average, and was usually too wide.", "Coordinates of k are in the reciprocal axes of the conventional cell.", "The remaining notes are on the crystal's structure and ground state.", "In our tests on oxides, the gap in r²SCAN with a U missed measured ones by 0.5 eV on average, and was about as often too wide as too narrow.", "r²SCAN+U can choose the wrong magnetic order, or give one to a crystal that really has none."], "structure": {"cell": {"a": 7.348, "b": 7.889, "c": 9.612, "beta": 111.89}, "sites": [["Na", "4e", 0.2121, 0.0217, 0.2088], ["Fe", "4e", 0.2411, 0.0083, 0.7501], ["P", "4e", 0.173, 0.7124, 0.955], ["P", "4e", 0.4259, 0.2459, 0.0433], ["O", "4e", 0.0334, 0.5848, 0.8523], ["O", "4e", 0.1343, 0.6058, 0.3969], ["O", "4e", 0.1947, 0.7048, 0.118], ["O", "4e", 0.3118, 0.2176, 0.8774], ["O", "4e", 0.3179, 0.1338, 0.6065], ["O", "4e", 0.3763, 0.6541, 0.9402], ["O", "4e", 0.486, 0.0835, 0.1349]], "relaxed_in": "r²SCAN+U (U = 2.5 eV on Fe)", "starting_structure": "a measured one from the Crystallography Open Database"}, "values": {"refractive_index_at_long_wavelengths": 1.7, "electronic_permittivity": 2.89, "refractive_index_at_589_nm": 1.73, "refractive_index_at_589_nm_by_polarisation": {"at 7° from a": 1.71, "along b": 1.74, "nearly perpendicular to the ab plane": 1.76}, "birefringence_at_long_wavelengths": 0.043, "birefringence_at_589_nm": 0.05, "abbe_number": 27, "onset_of_direct_absorption_at_1_per_μm_eV": 4.12, "onset_above_band_gap_eV": 0.02, "onset_of_direct_absorption_at_10_per_μm_eV": 4.25, "direct_absorption_at_589_nm_per_μm": 0, "efficiency_of_an_ideal_solar_cell_0.5_μm_thick_by_direct_absorption_percent": 0.0}, "ground_state": {"method": "r²SCAN+U", "program": "dft", "energy_above_hull_meV_per_atom": 0, "magnetic_order": "antiferromagnetic"}, "notes_on_the_results": {"notes": ["Every transition is moved up by 1.14 eV, which makes the least direct gap 4.11 eV, as in HSE06. That is also its band gap, to within 0.02 eV.", "The transition across r²SCAN+U's least direct gap, at a point near k = (0.13, 0.29, 0.02), is weak: its Kane energy 2|p|²/m is 0.06 eV, as a mean over polarisations. That is summed over the 3 transitions within about 0.03 eV of the lowest. No transition at that point up to 3.0 eV higher has a mean Kane energy of 1 eV.", "Some polarisation reaches 1 per μm at 4.11 eV, and at 4.19 eV all of them do, a spread of 0.08 eV. The first polarisation lies at 3° from c and the last nearly perpendicular to the bc plane, 84° apart.", "Up to 11 eV, the mean ε₂, smoothed by 0.1 eV, has peaks of 2.0 at 4.6 eV and 1.5 at 5.4 eV."]}, "run_times": {"this_property": ["HSE06 single point with band energies (44 atoms, 20 k-points, bands at 10 k-points, spin-polarised): 84 s on 32 vCPUs (AMD EPYC).", "r²SCAN+U single point with independent-particle optics (44 atoms, 80 k-points, 292 bands, k·p interpolation between the k-points, spin-polarised): 3.3 min on 16 vCPUs (AMD EPYC).", "r²SCAN+U single point with independent-particle optics (44 atoms, 80 k-points, 1 k-point for the optics, 85 empty bands, spin-polarised): 81 s on 16 vCPUs (AMD EPYC).", "Together these used 2.0 vCPU-hours."]}}